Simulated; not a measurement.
{"formula": "Hf3Ge2", "space_group": "P4/mbm", "property": "orbital make-up of the electronic states", "method": {"name": "r²SCAN, with Löwdin's projections of the states", "program": "our DFT code", "known_error": "In our tests on 61 crystals, our DFT code and VASP agreed within 0.05 eV on a centre and 1 point on a share nine times in ten, but another choice of orbitals often changes a share by 10 to 60% of itself, and typically moves a centre by 0.1 eV, or by 0.3 for an early metal's d and 0.7 for a metal's p."}, "notes": ["Our DFT code projects the states on free atoms' orbitals, made orthogonal by Löwdin's method, and our own script averages over energy, so counts and shares are approximate.", "A shell's centre is the mean energy of the middle 80% of its filled states, over all its element's atoms, and its marks are the means around their 10% and 90% points. Its count includes its share of the bonds, so a formally empty shell has one too.", "Energies are from the Fermi level, and states are counted down to −17 eV. A shell may have gaps between its marks, so its centre is a mean and needn't be a level. Weight in a distant band can pull a mark far out, and the centre too.", "Densities of states are of both spins, and are converged to about 5%, except beside narrow peaks and in dips. Those at the Fermi level are averaged over about 0.1 eV, so beside a steep edge they take in its tail.", "The rest of the states lies in shells that aren't named, such as most elements' outer s, or in no orbital, as between the atoms. Most metals' empty p shells aren't projected on, so their neighbours' counts and shares take in part of that weight.", "These states are calculated without spin–orbit coupling, which would split Hf 5d."], "values": {"filled_shells": {"Hf 5d": {"electrons_per_atom": 3.1, "centre_eV": -2.0, "lower_mark_eV": -6.4, "upper_mark_eV": -0.3}, "Ge 4s": {"electrons_per_atom": 1.2, "centre_eV": -9.32, "lower_mark_eV": -11.0, "upper_mark_eV": -5.9}, "Ge 4p": {"electrons_per_atom": 3.0, "centre_eV": -3.29, "lower_mark_eV": -6.2, "upper_mark_eV": -1.3}}, "states_at_the_fermi_level_per_eV_per_atom": 0.6, "mean_states_per_eV_per_atom_in_ranges_from_the_fermi_level": {"−1.5 to 0 eV": 0.76, "−0.3 to 0 eV": 0.76, "0 to 0.3 eV": 0.47, "0 to 1.5 eV": 0.35}, "shares_at_the_fermi_level_percent": {"Hf 5d": 85, "Ge 4p": 8, "Ge 4s": 1, "the rest": 6}, "states_at_the_fermi_level_per_eV_per_atom_of_its_element": {"Hf 5d": 0.86, "Ge 4s": 0.008, "Ge 4p": 0.12}}, "structure": {"cell": {"a": 7.115, "c": 3.703}, "sites": [["Hf", "2a", 0, 0, 0], ["Hf", "4h", 0.1698, 0.6698, 0.5], ["Ge", "4g", 0.3693, 0.8693, 0]], "relaxed_in": "r²SCAN", "starting_structure": "a calculated one from the Materials Project"}, "ground_state": {"method": "r²SCAN", "program": "our DFT code", "energy_above_hull_meV_per_atom": 0, "magnetic_order": "none"}, "notes_on_the_results": {"notes": ["Within 1.5 eV of the Fermi level the density of states, per eV and atom and averaged over about 0.1 eV, is highest (1.01) at −1.15 eV. It stays above half of that from −1.58 to −0.78 eV. Within 1.5 eV of the Fermi level it is lowest (0.18) at +1.10 eV."]}, "run_times": {"this_property": ["Our DFT code, r²SCAN single point with density of states (10 atoms, 250 k-points, 1,458-point k-mesh for the density of states): 23 s on 16 vCPUs (AMD EPYC)."]}}